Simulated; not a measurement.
{"formula": "GaVO4", "space_group": "C2/m", "property": "point defect", "of": {"defect": "interstitial V"}, "method": {"name": "HSE06 supercell at one k-point, with the atoms held where r²SCAN left them after a search in PBEsol, and corrected for its size", "program": "VASP 6.6.1, with our DFT code for the band gap and the permittivities, and pydefect 0.10.1 for the correction"}, "notes": ["Charges from +5 to −1 were calculated, in a supercell of 96 atoms whose images lie 9.8 Å apart. There, at one mean-value k-point, away from Γ, VASP relaxed 27 defect structures with PBEsol, and then, with r²SCAN, the best at each charge that the defect held. A relaxation stops, often at its first step in the second functional, once it is predicted to gain under 4 meV more in the first or 8 meV in the second, and that gain is counted. One that runs out of steps may have up to 50 meV left. The size correction (after Kumagai and Oba) uses a static permittivity of 16 to 75 by axis.", "Only its likeliest places were calculated, so a lower one may have been missed. Only the nearest neighbours are listed, so longer bonds may be left out.", "The remaining notes are on the crystal's structure and ground state.", "In our tests on thirteen oxides of pentavalent V, the gap in r²SCAN was from 13% narrower than the measured one to 30% wider, and more often wider."], "caution": "Some of these results are doubtful; see the notes after them.", "values": {"host_band_gap_eV": 3.71, "stable_charges": [5, 4, 3, 1, 0, -1], "transition_levels": [{"charges": "+5/+4", "above_valence_band_eV": 0.61, "below_conduction_band_eV": 3.1}, {"charges": "+4/+3", "above_valence_band_eV": 1.01, "below_conduction_band_eV": 2.7}, {"charges": "+3/+1", "above_valence_band_eV": 2.18, "below_conduction_band_eV": 1.53}, {"charges": "+1/0", "above_valence_band_eV": 2.41, "below_conduction_band_eV": 1.3}, {"charges": "0/-1", "above_valence_band_eV": 2.65, "below_conduction_band_eV": 1.06}]}, "structure": {"cell": {"a": 12.028, "b": 3.615, "c": 6.548, "beta": 107.58}, "sites": [["Ga", "4i", 0.1991, 0, 0.3076], ["V", "4i", 0.0996, 0, 0.7348], ["O", "4i", 0.0488, 0, 0.3491], ["O", "4i", 0.1366, 0, 0.9978], ["O", "4i", 0.2557, 0, 0.6515], ["O", "4i", 0.3712, 0, 0.3046]], "relaxed_in": "r²SCAN", "starting_structure": "a calculated one from the Alexandria database"}, "ground_state": {"method": "r²SCAN", "program": "our DFT code", "energy_above_hull_meV_per_atom": 24, "magnetic_order": "none"}, "notes_on_the_results": {"notes": ["VASP then ran HSE06 on seven of the defect's structures and on the perfect cell, with the atoms held. Those are the states that were stable in r²SCAN or might become so, with any other spin that lay lowest in PBEsol but that neither of the two could hold, and the hybrid hasn't tested any other charge. The valence-band top is the perfect cell's highest level, moved by r²SCAN's step from its k-point to the true top, and the gap of 3.7 eV is HSE06's by our DFT code.", "As the Fermi level rises through the gap, the defect's charge goes from +5 to +4, then +3, then +1, then 0, then −1. (+5/+4) lies 0.61 eV above the valence-band top and 3.10 eV below the conduction-band bottom. (+4/+3) lies 1.01 eV above the valence-band top and 2.70 eV below the conduction-band bottom. (+3/+1) lies 2.18 eV above the valence-band top and 1.53 eV below the conduction-band bottom. It takes more than one electron at once (negative U), and there the charge +2 lies 0.41 eV higher. (+1/0) lies 2.41 eV above the valence-band top and 1.30 eV below the conduction-band bottom. (0/−1) lies 2.65 eV above the valence-band top and 1.06 eV below the conduction-band bottom.", "Counting from the valence-band top, the study from r²SCAN's energies, in the same gap, has (+5/+4) at 1.15 eV; (+4/+3) at 1.38 eV; (+3/+2) at 2.49 eV; (+2/+1) at 2.49 eV; (+1/0) at 2.84 eV; (0/−1) at 3.05 eV. Not all of that study's levels are settled.", "At a charge of +3, with two unpaired electrons and 87% of the atoms' spin on one V, it has 6 O at 2.07 Å. At a charge of +4, with one unpaired electron and 80% of the atoms' spin on one V, it has 6 O at 1.97 to 2.01 Å. At a charge of +1, with four unpaired electrons and 88% of the atoms' spin on three V, it has 6 O at 1.99 to 2.19 Å. At a charge of +5, it has 6 O at 1.89 to 1.98 Å. At a charge of 0, with five unpaired electrons and 92% of the atoms' spin on four V, it has 6 O at 2.06 to 2.16 Å.", "At a charge of +2, HSE06 leaves a force of 2.6 eV/Å, net of any in the perfect cell, on an atom of a localised state that misses being stable by 0.41 eV, so that state might gain up to some tenths of an eV by relaxing.", "Where V has a partly filled d or f shell, its levels are less sure, since its structures and spins come from semilocal functionals, and a hybrid too can misplace such a shell. At a charge of +5 the correction for the cell's size is 1.9 eV. It takes the charge as a point, and hasn't been tested here at so high a charge, so what rests on that state is less sure than usual.", "In r²SCAN another spin lay about as low at a charge of +1. The hybrid may not have been run with that spin, so such a charge may be more stable than it seems here.", "The charge 0 is stable by only 0.12 eV, which is within this method's error, so it may not be stable at all. In such a compound of V, HSE06's gap may be too wide as well as too narrow, and the levels' depths err with it.", "The remaining notes are on the crystal's structure and ground state.", "The crystal lies 24 meV per atom above another structure of this formula, one built by analogy with a form of InVO₄, in space group Cmcm."], "on_the_method": {"known_error": "This sort of defect wasn't checked systematically, but donors' levels deeper than 0.1 eV were 0.3 eV from measured ones on average, and anion vacancies' 0.5 eV."}}, "run_times": {"this_property": ["Our DFT code, r²SCAN single point (12 atoms, 80 k-points): 9 s on 4 vCPUs (Intel Xeon).", "Our DFT code, HSE06 single point with band energies (12 atoms, 80 k-points, bands at 7 k-points): 1.8 min on 16 vCPUs (Intel Xeon).", "Our DFT code, r²SCAN single point with band energies (12 atoms, 196 k-points, bands at 4 k-points): 8 s on 4 vCPUs (Intel Xeon).", "Our DFT code, r²SCAN DFPT Γ-point phonons, permittivity and Born charges with their ground state (12 atoms, 108 k-points, further k-points of its own for the field's response): 27 s on 16 vCPUs (AMD EPYC).", "pydefect, finite-size charge corrections, 39 runs: 2 to 4 s each on 4 vCPUs, summing to 1.8 min.", "Its runs, timed or not, include those on the perfect crystal, and the semilocal search for the defect's structures."]}}